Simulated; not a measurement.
{"formula": "Bi2CoO5", "space_group": "C2/c", "property": "orbital make-up of the electronic states", "method": {"name": "r²SCAN+U (U = 2.3 eV on Co), with Löwdin's projections of the states", "program": "our DFT code", "known_error": "In our tests on eleven compounds of Cr to Ni, VASP's U, which acts on other orbitals than our DFT code's, gave the d states 1 to 9 points more of the valence edge, in one made the lowest empty state another band's, and moved the d states' centre up by up to 0.4 eV and the anion's p down by up to 0.6 in the five where those were compared, while another choice of orbitals often changes a share by 10 to 60% of itself."}, "notes": ["Our DFT code projects the states on free atoms' orbitals, made orthogonal by Löwdin's method, and our own script averages over energy, so counts and shares are approximate.", "A shell's centre is the mean energy of the middle 80% of its filled states, over all its element's atoms, and its marks are the means around their 10% and 90% points. Its count includes its share of the bonds, so a formally empty shell has one too.", "What a shell has below the lowest energy that is counted, as in the 2s bands of N, O and F, is left out, so its count can be short.", "Energies are from the valence-band top, and states are counted down to −12 eV, or −17 for Bi 6s. A shell may have gaps between its marks, so its centre is a mean and needn't be a level. Weight in a distant band can pull a mark far out, and the centre too.", "The U lowers the filled states of the shell that it acts on and raises the empty ones, so these figures depend on its size.", "The shares of the highest filled and the lowest empty state are means over any states that are degenerate with them. Those within 0.3 eV can differ, since a flatter band nearby can outweigh that state.", "The rest of the states lies in shells that aren't named, such as most elements' outer s, or in no orbital, as between the atoms. Most metals' empty p shells aren't projected on, so their neighbours' counts and shares take in part of that weight.", "These states are calculated without spin–orbit coupling, which would split Bi 6p.", "The remaining notes are on the crystal's structure and ground state.", "A non-collinear magnetic order, of which none was calculated, may be lower.", "In our tests on oxides, the gap in r²SCAN with a U missed measured ones by 0.5 eV on average, and was about as often too wide as too narrow.", "r²SCAN+U can choose the wrong magnetic order, or give one to a crystal that really has none."], "caution": "The crystal's structure or ground state is in some doubt; see the notes after the results.", "structure": {"cell": {"a": 15.696, "b": 6.93, "c": 10.835, "beta": 123.01}, "sites": [["Bi", "8f", 0.0365, 0.2309, 0.4801], ["Bi", "8f", 0.1413, 0.38, 0.8468], ["Co", "8f", 0.1974, 0.1152, 0.3059], ["O", "8f", 0.0106, 0.3614, 0.8822], ["O", "8f", 0.0957, 0.0263, 0.1154], ["O", "8f", 0.1289, 0.3063, 0.3291], ["O", "8f", 0.1837, 0.367, 0.684], ["O", "8f", 0.2125, 0.0869, 0.9321]], "relaxed_in": "r²SCAN+U (U = 2.3 eV on Co)", "starting_structure": "a calculated one from the Alexandria database"}, "values": {"filled_shells": {"Bi 6s": {"electrons_per_atom": 1.6, "centre_eV": -8.68, "lower_mark_eV": -10.6, "upper_mark_eV": -1.2}, "Bi 6p": {"electrons_per_atom": 1.2, "centre_eV": -4.27, "lower_mark_eV": -6.0, "upper_mark_eV": -2.0}, "Co 3d": {"electrons_per_atom": 6.8, "centre_eV": -4.74, "lower_mark_eV": -6.8, "upper_mark_eV": -1.2}, "O 2p": {"electrons_per_atom": 5.0, "centre_eV": -3.08, "lower_mark_eV": -6.2, "upper_mark_eV": -1.1}}, "shares_within_0.3_eV_of_the_valence_band_top_percent": {"O 2p": 64, "Bi 6s": 19, "Co 3d": 11, "Bi 6p": 3, "the rest": 4}, "shares_within_0.3_eV_of_the_conduction_band_bottom_percent": {"O 2p": 61, "Bi 6s": 22, "Co 3d": 9, "Bi 6p": 3, "the rest": 5}, "shares_of_the_highest_filled_state_percent": {"O 2p": 69, "Bi 6s": 20, "Co 3d": 6, "Bi 6p": 1, "the rest": 4}, "shares_of_the_lowest_empty_state_percent": {"O 2p": 59, "Bi 6s": 21, "Co 3d": 10, "Bi 6p": 4, "the rest": 6}}, "ground_state": {"method": "r²SCAN+U", "program": "our DFT code", "energy_above_hull_meV_per_atom": 133, "magnetic_order": "antiferromagnetic"}, "notes_on_the_results": {"notes": ["The remaining notes are on the crystal's structure and ground state.", "The electrons with a U may settle in several states, and this is the lowest that a search found in this cell.", "The ground state's band edges weren't searched for again with spin–orbit coupling, so its gap with that may be too wide."]}, "run_times": {"this_property": ["Our DFT code, r²SCAN+U single point with density of states (64 atoms, 45 k-points, 240-point k-mesh for the density of states, spin-polarised): 9.0 min on 16 vCPUs (AMD EPYC)."]}}